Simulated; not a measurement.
{"formula": "K2Ca2(CO3)3", "space_group": "R3", "property": "orbital make-up of the electronic states", "method": {"name": "r²SCAN, with Löwdin's projections of the states", "program": "our DFT code", "known_error": "In our tests on 61 crystals, our DFT code and VASP agreed within 0.05 eV on a centre and 1 point on a share nine times in ten, but another choice of orbitals often changes a share by 10 to 60% of itself, and typically moves a centre by 0.1 eV, or by 0.3 for an early metal's d and 0.7 for a metal's p."}, "notes": ["Our DFT code projects the states on free atoms' orbitals, made orthogonal by Löwdin's method, and our own script averages over energy, so counts and shares are approximate.", "A shell's centre is the mean energy of the middle 80% of its filled states, over all its element's atoms, and its marks are the means around their 10% and 90% points. Its count includes its share of the bonds, so a formally empty shell has one too.", "What a shell has below the lowest energy that is counted, as in the 2s bands of N, O and F, is left out, so its count can be short.", "Energies are from the valence-band top, and states are counted down to −12 eV, or −17 for K 3p. A shell may have gaps between its marks, so its centre is a mean and needn't be a level. Weight in a distant band can pull a mark far out, and the centre too.", "The shares of the highest filled and the lowest empty state are means over any states that are degenerate with them. Those within 0.3 eV can differ, since a flatter band nearby can outweigh that state.", "The empty d shell of Ca is projected on for the shares, and not for the counts.", "The d shell of Ca is wide enough to take in part of the neighbours' states, so its weight in the filled states can be too high.", "The remaining notes are on the crystal's structure and ground state.", "The gap in r²SCAN is typically 20 to 30% too narrow, by our tests."], "caution": "Some of these results are doubtful; see the notes after them.", "structure": {"cell": {"a": 13.024, "c": 8.598}, "sites": [["K", "3a", 0, 0, 0], ["K", "9b", 0.0175, 0.4361, 0.7522], ["Ca", "3a", 0, 0, 0.4236], ["Ca", "9b", 0.0603, 0.6033, 0.3038], ["C", "9b", 0.141, 0.668, 0.9262], ["C", "9b", 0.1945, 0.474, 0.4108], ["O", "9b", 0.0042, 0.7286, 0.1714], ["O", "9b", 0.0364, 0.2404, 0.7752], ["O", "9b", 0.0735, 0.8538, 0.3718], ["O", "9b", 0.1615, 0.0673, 0.6064], ["O", "9b", 0.1623, 0.0836, 0.2345], ["O", "9b", 0.2013, 0.7453, 0.515]], "relaxed_in": "r²SCAN", "starting_structure": "a measured one from the Crystallography Open Database"}, "values": {"filled_shells": {"K 3p": {"electrons_per_atom": 6.0, "centre_eV": -12.05, "lower_mark_eV": -12.2, "upper_mark_eV": -11.9}, "C 2p": {"electrons_per_atom": 1.4, "centre_eV": -5.79, "lower_mark_eV": -6.2, "upper_mark_eV": -5.3}, "O 2p": {"electrons_per_atom": 4.9, "centre_eV": -2.93, "lower_mark_eV": -6.7, "upper_mark_eV": -0.5}}, "shares_within_0.3_eV_of_the_valence_band_top_percent": {"O 2p": 97, "Ca 3d": 2, "the rest": 1}, "shares_within_0.3_eV_of_the_conduction_band_bottom_percent": {"C 2p": 12, "O 2p": 7, "Ca 3d": 5, "the rest": 76}, "shares_of_the_highest_filled_state_percent": {"O 2p": 98, "Ca 3d": 1, "the rest": 1}, "shares_of_the_lowest_empty_state_percent": {"Ca 3d": 2, "C 2p": 2, "O 2p": 1, "the rest": 94}}, "ground_state": {"method": "r²SCAN", "program": "our DFT code", "energy_above_hull_meV_per_atom": 7, "magnetic_order": "none"}, "notes_on_the_results": {"notes": ["The highest energy at which K 3p holds most of the states is −11.86 eV, and the next band begins 3.70 eV above that.", "The rest of the states lies in shells that aren't named, such as most elements' outer s, or in no orbital, as between the atoms. At the conduction-band bottom it is so large that the named shells are a poor description. Most metals' empty p shells aren't projected on, so their neighbours' counts and shares take in part of that weight."]}, "run_times": {"this_property": ["Our DFT code, r²SCAN single point with density of states, 2 runs (32 atoms, 4×4×4 k-mesh, 8×8×8 k-mesh for the density of states): 74 to 99 s each on 16 vCPUs (AMD EPYC).", "Of these, the runs added for the analysis of the shells (methods run: r²SCAN) used 26 vCPU-minutes.", "Of these, the runs added for the analysis of the band edges (methods run: r²SCAN) used 20 vCPU-minutes.", "A calculation may also rest on runs that weren't added for it."]}}